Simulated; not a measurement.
{"material": "NiAl(110) on VSi₂(11−21) (C40 structure)", "family": "metal films on silicides and a germanide", "design": {"metal": "NiAl(110)", "substrate": "VSi2(11-21)"}, "interface": "NiAl(110) on VSi₂(11−21) (C40 structure)", "metal_structure": "caesium chloride", "model": "A clean film on a clean face, at 0 K. It is strained to a common cell with at least six of its atoms to a layer, and never to a smaller one or a multiple of that, even where the two lattices match, so it usually meets the face at many different sites. The work of adhesion is the work to part them, or twice the metal's surface energy if that is less. The contact angle follows from it by the Young–Dupré equation.", "method": "r²SCAN+rVV10 with PAW at 450 eV, in the DFT code. The learned potential PET-MAD searched for the face's reconstruction and the film's placing, and DFT relaxed the lowest that it found, with the ceramic's lower half held and the film's outer layers rigid. There is no dipole correction. The metal's surface energy is for the film's own strain, by r²SCAN+rVV10, with its own PAW datasets and a smooth cutoff centred on 480 eV. The crystal was strained in the plane as the film is, and its planes' spacing was relaxed. A slab of eight such planes, with one cell in the plane and so no room to reconstruct, was relaxed, and counted from that crystal. With no strain that method gives 2.00 J/m², against 2.00 at 450 eV in the DFT code. Each material's crystal, the ceramic's surface energy and an insulator's band edges were calculated once beforehand, and aren't among this design's timed runs. The crystals and edges are from the DFT code, and a surface energy whose method isn't given above is from the DFT code.", "check_against_measurements": {"summary": "No measurement of wetting was found for these crystals, so the values are unchecked. On insulating oxides and halides, the same method's changes were 0.73 J/m² off, against 0.84 for predicting none.", "properties": {}}, "warnings": ["The film is perfectly ordered, and none of its elements is let gather at a face. Its contact angle is only formal."], "caution": "Some of these results are doubtful; see the notes after them.", "work_of_adhesion_J_per_m2": 2.8, "work_to_part_J_per_m2": 2.8, "work_to_part_before_sides_relax_J_per_m2": 3.51, "work_to_part_by_PET_MAD_J_per_m2": 2.38, "given_back_as_sides_relax_J_per_m2": {"film": 0.6, "ceramic": 0.11}, "contact_angle_degrees": 55, "metal_surface_energy_J_per_m2": 1.78, "ceramic_surface_energy_mean_of_both_faces_J_per_m2": 2.32, "first_layer_above_highest_ceramic_atom_angstrom": 1.96, "first_layer_to_nearest_ceramic_atom": {"Al–Si": {"least_angstrom": 2.43, "mean_angstrom": 2.72, "film_atoms": 10, "film_atoms_near_the_least": 8, "near_means_within_angstrom": 0.35}, "Al–V": {"least_angstrom": 2.47, "mean_angstrom": 2.95, "film_atoms": 10, "film_atoms_near_the_least": 6, "near_means_within_angstrom": 0.35}, "Ni–Si": {"least_angstrom": 2.23, "mean_angstrom": 2.44, "film_atoms": 10, "film_atoms_near_the_least": 8, "near_means_within_angstrom": 0.35}, "Ni–V": {"least_angstrom": 2.55, "mean_angstrom": 2.86, "film_atoms": 10, "film_atoms_near_the_least": 5, "near_means_within_angstrom": 0.35}}, "in_the_top_angstrom_of_a_cell_of_the_bare_face": "6 Si and 3 V", "area_angstrom2": 105.1, "film_principal_strains": [-0.0372, -0.0541], "angle_as_laid_between_film_shortest_in_plane_bond_and_face_shortest_repeat_degrees": 25.1, "k_mesh": [3, 2, 1], "crystals": ["VSi₂ is indexed in P6422, with a = 4.522 Å, c = 6.320 Å, as DFT relaxed it. It started from the Crystallography Open Database's entry 1532198, which PET-MAD relaxed first.", "NiAl is indexed in Pm-3m, with a = 2.857 Å, as DFT relaxed it. It started from the Crystallography Open Database's entry 9008802, which PET-MAD relaxed first."], "structure_relaxed_by_PET_MAD": {"cell_angstrom": [[3.825, 6.765, 0.0], [-11.718, 6.765, 0.0], [0.0, 0.0, 26.317]], "elements": ["Si", "Si", "V", "V", "Si", "Si", "Si", "Si", "Si", "Si", "V", "V", "Si", "Si", "V", "V", "Si", "Si", "Si", "Si", "V", "V", "Si", "Si", "V", "V", "Si", "Si", "Si", "Si", "Si", "Si", "V", "V", "Si", "Si", "Si", "Si", "V", "V", "Si", "Si", "V", "V", "Si", "Si", "Si", "Si", "Si", "Si", "V", "V", "Si", "Si", "Si", "Si", "V", "V", "Si", "Si", "Si", "Si", "Si", "Si", "V", "V", "Si", "Si", "V", "V", "Si", "Si", "Al", "Al", "Al", "Al", "Al", "Al", "Al", "Al", "Al", "Al", "Ni", "Ni", "Ni", "Ni", "Ni", "Ni", "Ni", "Ni", "Ni", "Ni", "Al", "Al", "Al", "Al", "Al", "Al", "Al", "Al", "Al", "Al", "Ni", "Ni", "Ni", "Ni", "Ni", "Ni", "Ni", "Ni", "Ni", "Ni", "Al", "Al", "Al", "Al", "Al", "Al", "Al", "Al", "Al", "Al", "Ni", "Ni", "Ni", "Ni", "Ni", "Ni", "Ni", "Ni", "Ni", "Ni", "Al", "Al", "Al", "Al", "Al", "Al", "Al", "Al", "Al", "Al", "Ni", "Ni", "Ni", "Ni", "Ni", "Ni", "Ni", "Ni", "Ni", "Ni"], "positions_angstrom": [[-1.333, 4.564, 5.5], [-5.28, 11.329, 5.5], [0.02, 2.3, 5.677], [-3.926, 9.065, 5.677], [-2.6, 6.853, 5.608], [-10.371, 6.853, 5.608], [-1.54, 9.723, 5.838], [-9.312, 9.723, 5.838], [-0.157, 7.194, 5.809], [-7.928, 7.194, 5.809], [1.045, 5.037, 5.96], [-6.726, 5.037, 5.96], [-2.337, 2.41, 6.171], [-6.283, 9.175, 6.171], [-3.665, 4.673, 6.332], [-7.612, 11.438, 6.332], [2.788, 6.85, 6.147], [-4.983, 6.85, 6.147], [-2.596, 8.278, 7.633], [-10.368, 8.278, 7.633], [-1.316, 6.024, 7.686], [-9.087, 6.024, 7.686], [-0.016, 3.79, 7.723], [-3.962, 10.555, 7.723], [-0.208, 8.899, 7.926], [-7.979, 8.899, 7.926], [1.093, 6.61, 7.974], [-6.678, 6.61, 7.974], [2.356, 4.411, 8.036], [-5.415, 4.411, 8.036], [-3.702, 6.17, 8.348], [-7.648, 12.935, 8.348], [-1.056, 1.651, 8.372], [-5.002, 8.416, 8.372], [-2.356, 3.898, 8.396], [-6.303, 10.663, 8.396], [0.007, 5.288, 9.759], [-7.744, 5.281, 9.8], [1.322, 3.024, 9.798], [-2.61, 9.798, 9.825], [-1.302, 7.595, 9.813], [-9.069, 7.558, 9.781], [2.368, 5.905, 10.192], [-5.395, 5.887, 10.212], [-4.034, 3.574, 10.108], [-8.003, 10.39, 10.126], [1.074, 8.167, 10.135], [-6.711, 8.194, 10.116], [-1.065, 3.162, 10.461], [-5.01, 9.937, 10.443], [-2.367, 5.426, 10.494], [-6.301, 12.19, 10.523], [0.277, 0.886, 10.556], [-3.684, 7.657, 10.502], [-1.246, 9.031, 11.957], [-9.049, 8.996, 11.833], [-0.017, 6.797, 11.857], [-7.717, 6.837, 11.926], [1.3, 4.579, 11.946], [-6.449, 4.646, 12.115], [2.353, 7.427, 12.352], [-5.388, 7.55, 12.338], [-4.062, 4.914, 12.158], [-8.004, 11.912, 12.222], [-2.706, 2.861, 12.299], [-6.707, 9.7, 12.218], [-2.53, 6.954, 12.589], [-10.123, 6.949, 12.585], [0.267, 2.436, 12.542], [-3.641, 9.234, 12.48], [-1.111, 4.723, 12.536], [-4.96, 11.402, 12.58], [-9.007, 12.599, 14.665], [-6.974, 16.145, 14.911], [-11.25, 14.042, 14.482], [-9.385, 17.278, 14.731], [-13.693, 15.345, 14.613], [-11.703, 18.655, 14.642], [-16.048, 16.748, 14.777], [-14.164, 19.987, 14.508], [-18.475, 17.992, 14.59], [-16.436, 21.632, 14.466], [-6.881, 13.748, 14.74], [-8.999, 10.434, 13.624], [-9.116, 14.973, 14.571], [-11.158, 11.648, 14.139], [-11.538, 16.332, 14.74], [-13.329, 12.955, 14.55], [-13.924, 17.655, 14.457], [-15.785, 14.206, 14.378], [-16.381, 19.23, 14.595], [-18.043, 15.58, 14.531], [-8.028, 14.362, 16.761], [-9.906, 10.994, 16.732], [-10.356, 15.685, 16.723], [-12.238, 12.31, 16.655], [-12.722, 17.055, 16.703], [-14.615, 13.668, 16.658], [-15.055, 18.425, 16.666], [-16.956, 15.008, 16.684], [-17.387, 19.774, 16.738], [-19.31, 16.381, 16.652], [-7.784, 11.999, 16.728], [-5.869, 15.36, 16.796], [-10.132, 13.343, 16.698], [-8.226, 16.726, 16.838], [-12.486, 14.665, 16.644], [-10.56, 18.067, 16.734], [-14.838, 16.047, 16.785], [-12.92, 19.427, 16.632], [-17.203, 17.405, 16.725], [-15.27, 20.797, 16.599], [-8.97, 12.66, 18.796], [-7.058, 16.043, 18.796], [-11.314, 14.013, 18.796], [-9.401, 17.396, 18.796], [-13.657, 15.366, 18.796], [-11.745, 18.749, 18.796], [-16.001, 16.719, 18.796], [-14.088, 20.102, 18.796], [-18.344, 18.072, 18.796], [-16.432, 21.455, 18.796], [-6.842, 13.675, 18.796], [-8.754, 10.292, 18.796], [-9.186, 15.028, 18.796], [-11.098, 11.646, 18.796], [-11.529, 16.381, 18.796], [-13.442, 12.998, 18.796], [-13.873, 17.734, 18.796], [-15.785, 14.352, 18.796], [-16.216, 19.087, 18.796], [-18.129, 15.705, 18.796], [-8.014, 14.352, 20.817], [-9.926, 10.969, 20.817], [-10.357, 15.705, 20.817], [-12.27, 12.322, 20.817], [-12.701, 17.058, 20.817], [-14.613, 13.675, 20.817], [-15.045, 18.411, 20.817], [-16.957, 15.028, 20.817], [-17.388, 19.764, 20.817], [-19.301, 16.381, 20.817], [-7.798, 11.984, 20.817], [-5.886, 15.366, 20.817], [-10.142, 13.337, 20.817], [-8.229, 16.719, 20.817], [-12.485, 14.69, 20.817], [-10.573, 18.072, 20.817], [-14.829, 16.043, 20.817], [-12.917, 19.425, 20.817], [-17.173, 17.396, 20.817], [-15.26, 20.778, 20.817]]}, "structure_relaxed_by_DFT": {"cell_angstrom": [[3.825, 6.765, 0.0], [-11.718, 6.765, 0.0], [0.0, 0.0, 26.317]], "elements": ["Si", "Si", "V", "V", "Si", "Si", "Si", "Si", "Si", "Si", "V", "V", "Si", "Si", "V", "V", "Si", "Si", "Si", "Si", "V", "V", "Si", "Si", "V", "V", "Si", "Si", "Si", "Si", "Si", "Si", "V", "V", "Si", "Si", "Si", "Si", "V", "V", "Si", "Si", "V", "V", "Si", "Si", "Si", "Si", "Si", "Si", "V", "V", "Si", "Si", "Si", "Si", "V", "V", "Si", "Si", "Si", "Si", "Si", "Si", "V", "V", "Si", "Si", "V", "V", "Si", "Si", "Al", "Al", "Al", "Al", "Al", "Al", "Al", "Al", "Al", "Al", "Ni", "Ni", "Ni", "Ni", "Ni", "Ni", "Ni", "Ni", "Ni", "Ni", "Al", "Al", "Al", "Al", "Al", "Al", "Al", "Al", "Al", "Al", "Ni", "Ni", "Ni", "Ni", "Ni", "Ni", "Ni", "Ni", "Ni", "Ni", "Al", "Al", "Al", "Al", "Al", "Al", "Al", "Al", "Al", "Al", "Ni", "Ni", "Ni", "Ni", "Ni", "Ni", "Ni", "Ni", "Ni", "Ni", "Al", "Al", "Al", "Al", "Al", "Al", "Al", "Al", "Al", "Al", "Ni", "Ni", "Ni", "Ni", "Ni", "Ni", "Ni", "Ni", "Ni", "Ni"], "positions_angstrom": [[-1.333, 4.564, 5.5], [-5.28, 11.329, 5.5], [0.02, 2.3, 5.677], [-3.926, 9.065, 5.677], [-2.6, 6.853, 5.608], [-10.371, 6.853, 5.608], [-1.54, 9.723, 5.838], [-9.312, 9.723, 5.838], [-0.157, 7.194, 5.809], [-7.928, 7.194, 5.809], [1.045, 5.037, 5.96], [-6.726, 5.037, 5.96], [-2.337, 2.41, 6.171], [-6.283, 9.175, 6.171], [-3.665, 4.673, 6.332], [-7.612, 11.438, 6.332], [2.788, 6.85, 6.147], [-4.983, 6.85, 6.147], [-2.596, 8.278, 7.633], [-10.368, 8.278, 7.633], [-1.316, 6.024, 7.686], [-9.087, 6.024, 7.686], [-0.016, 3.79, 7.723], [-3.962, 10.555, 7.723], [-0.208, 8.899, 7.926], [-7.979, 8.899, 7.926], [1.093, 6.61, 7.974], [-6.678, 6.61, 7.974], [2.356, 4.411, 8.036], [-5.415, 4.411, 8.036], [-3.702, 6.17, 8.348], [-7.648, 12.935, 8.348], [-1.056, 1.651, 8.372], [-5.002, 8.416, 8.372], [-2.356, 3.898, 8.396], [-6.303, 10.663, 8.396], [0.011, 5.285, 9.775], [-7.746, 5.288, 9.799], [1.323, 3.025, 9.81], [-2.616, 9.807, 9.853], [-1.301, 7.59, 9.813], [-9.07, 7.558, 9.782], [2.363, 5.904, 10.238], [-5.4, 5.891, 10.217], [-4.041, 3.598, 10.145], [-8.007, 10.406, 10.137], [1.061, 8.178, 10.159], [-6.717, 8.202, 10.14], [-1.058, 3.177, 10.464], [-5.013, 9.943, 10.432], [-2.363, 5.434, 10.488], [-6.3, 12.188, 10.524], [0.267, 0.891, 10.548], [-3.692, 7.651, 10.502], [-1.225, 9.004, 11.97], [-9.035, 9.003, 11.849], [-0.027, 6.794, 11.862], [-7.732, 6.816, 11.908], [1.312, 4.56, 11.979], [-6.438, 4.649, 12.114], [2.337, 7.44, 12.375], [-5.404, 7.553, 12.359], [-4.046, 5.018, 12.176], [-7.98, 11.903, 12.262], [-2.679, 2.897, 12.329], [-6.684, 9.716, 12.228], [-2.493, 6.986, 12.574], [-10.107, 6.963, 12.566], [0.257, 2.445, 12.53], [-3.629, 9.239, 12.456], [-1.114, 4.759, 12.562], [-4.959, 11.406, 12.581], [-8.998, 12.595, 14.671], [-6.982, 16.118, 14.908], [-11.251, 14.028, 14.484], [-9.386, 17.275, 14.74], [-13.71, 15.334, 14.642], [-11.683, 18.629, 14.65], [-16.024, 16.742, 14.776], [-14.166, 19.938, 14.482], [-18.458, 17.942, 14.596], [-16.422, 21.63, 14.454], [-6.885, 13.72, 14.714], [-8.975, 10.413, 13.665], [-9.121, 14.976, 14.574], [-11.147, 11.64, 14.186], [-11.536, 16.298, 14.744], [-13.331, 12.965, 14.546], [-13.876, 17.627, 14.412], [-15.78, 14.179, 14.338], [-16.403, 19.237, 14.59], [-18.007, 15.527, 14.56], [-8.023, 14.351, 16.741], [-9.898, 10.983, 16.702], [-10.357, 15.681, 16.72], [-12.233, 12.302, 16.638], [-12.72, 17.048, 16.694], [-14.614, 13.658, 16.65], [-15.048, 18.415, 16.646], [-16.945, 14.991, 16.678], [-17.382, 19.76, 16.721], [-19.298, 16.365, 16.645], [-7.773, 11.99, 16.726], [-5.861, 15.343, 16.805], [-10.13, 13.342, 16.688], [-8.225, 16.717, 16.85], [-12.487, 14.657, 16.656], [-10.559, 18.063, 16.753], [-14.836, 16.043, 16.815], [-12.921, 19.417, 16.603], [-17.191, 17.393, 16.741], [-15.264, 20.782, 16.577], [-8.97, 12.646, 18.797], [-7.057, 16.029, 18.797], [-11.313, 13.999, 18.797], [-9.401, 17.382, 18.797], [-13.657, 15.352, 18.797], [-11.745, 18.735, 18.797], [-16.001, 16.705, 18.797], [-14.088, 20.088, 18.797], [-18.344, 18.058, 18.797], [-16.432, 21.441, 18.797], [-6.842, 13.661, 18.797], [-8.754, 10.278, 18.797], [-9.185, 15.014, 18.797], [-11.098, 11.631, 18.797], [-11.529, 16.367, 18.797], [-13.441, 12.984, 18.797], [-13.873, 17.72, 18.797], [-15.785, 14.337, 18.797], [-16.216, 19.073, 18.797], [-18.128, 15.69, 18.797], [-8.014, 14.337, 20.818], [-9.926, 10.955, 20.818], [-10.357, 15.69, 20.818], [-12.269, 12.308, 20.818], [-12.701, 17.043, 20.818], [-14.613, 13.661, 20.818], [-15.044, 18.396, 20.818], [-16.957, 15.014, 20.818], [-17.388, 19.75, 20.818], [-19.3, 16.367, 20.818], [-7.798, 11.97, 20.818], [-5.886, 15.352, 20.818], [-10.142, 13.323, 20.818], [-8.229, 16.705, 20.818], [-12.485, 14.676, 20.818], [-10.573, 18.058, 20.818], [-14.829, 16.029, 20.818], [-12.916, 19.411, 20.818], [-17.172, 17.382, 20.818], [-15.26, 20.764, 20.818]]}, "notes_on_the_results": {"warnings": ["The first layer has been pulled out of shape. For 1 of its 10 Ni, the nearest atom of the film's other layers is 3.22 Å away, against 2.43 Å as it was laid. Parting the film just behind that layer wasn't calculated.", "To fit the cell, the film's area is reduced by over 5%. The metal's surface energy is that strained film's. The comparison with measurements used unstrained ones, so it doesn't test this one.", "The work to part, the contact angle and any cap on the work of adhesion are the strained film's too. A thick film or a drop would shed the strain, and its values would need a less strained cell."]}, "run_times": ["search of a film's placings with PET-MAD (152 atoms): 206 s on 16 vCPUs (AMD EPYC).", "r²SCAN+rVV10 relaxation of a slab, 5 runs (72 to 152 atoms): 78 to 525 s each on 16 vCPUs (AMD EPYC).", "r²SCAN+rVV10 relaxation of a metal's crystal and slab, 2 runs (16 atoms): 19 to 35 s each on 16 vCPUs (AMD EPYC)."]}